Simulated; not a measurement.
{"formula": "Ba3Au2", "space_group": "R-3", "property": "surface energy and work function", "of": {"face": "(0 0 0 1)", "terminations": ["3 Ba, with 3 Au at 0.40 Å beneath it as cut", "Ba, with 3 Ba at 1.46 Å beneath it as cut"]}, "method": {"name": "r²SCAN on a slab", "program": "dft", "known_error": "In our r²SCAN tests on four faces of Fe and Ni, work functions were 0.25 to 1.0 eV too low, and Fe's mean surface energy matched measurement; other magnets' are untested."}, "notes": ["The slab was started in the crystal's magnetic order, and no other was tried at the face.", "The surface stress is rough: in our test on one face of a metal, it went from 0.8 to 1.9 N/m with the mesh and the thickness.", "The cut breaks 10.3 Ba–Au (3.42 to 3.46 Å) and 8.0 Ba–Ba (3.85 to 4.20 Å) bonds per nm², for the two new faces together.", "The slab's two sides differ, so its energy and stress are their means, and any pair of numbers is in the order of the terminations.", "The slab is bare and stoichiometric. A learned potential (PET-OMat) chose its cut and starting positions, from which r²SCAN relaxed it, with its middle held. A reconstruction may have been missed, and no other thickness was tried.", "The values leave out spin–orbit coupling."], "caution": "The crystal's structure or ground state is in some doubt; see the notes after the results.", "structure": {"cell": {"a": 10.064, "c": 19.551}, "sites": [["Ba", "3a", 0, 0, 0], ["Ba", "6c", 0, 0, 0.1972], ["Ba", "18f", 0.0059, 0.2634, 0.5918], ["Au", "18f", 0.0217, 0.6168, 0.5715]], "relaxed_in": "r²SCAN", "starting_structure": "a calculated one from the Materials Project", "slab": {"atoms": 30, "thickness_A": 13.0, "surface_cell": {"a": 10.06, "b": 10.06, "gamma": 120.0}}}, "values": {"mean_surface_energy_J_per_m2": 0.43, "work_function_eV": [2.41, 2.37], "mean_tensile_surface_stress_averaged_over_directions_N_per_m": 0.6, "outer_atoms_move_out_from_slab_middle_A": [{"Ba": 0.05}, {"Ba": 0.16}]}, "ground_state": {"method": "r²SCAN", "program": "dft", "energy_above_hull_meV_per_atom": 0, "magnetic_order": "ferromagnetic", "kind_of_order_is_decided_in_this_method": false}, "notes_on_the_results": {"notes": ["Another cut of this face gives 0.43 J/m².", "The remaining notes are on the crystal's structure and ground state.", "The magnetic order is undecided, since the lowest states are too close to rank with confidence. DFT often gives a metal weak moments that the real one lacks, so this one's may not be real.", "The moments vanish in a run with spin–orbit coupling, so the magnetic order that is given may exist only without it."]}, "run_times": {"this_property": ["The learned potential PET-OMat, first guess at the structure, which DFT may not use (15 atoms): 9 s on 4 vCPUs (AMD EPYC).", "The learned potential PET-OMat, screening and relaxations of candidate slabs, 3 runs (at most 96 atoms): from 42 s (1 face) to 6.0 min (15 faces) on 16 vCPUs, summing to 7.5 min.", "r²SCAN relaxation in a fixed cell, 3 runs (spin-polarised, cell with vacuum, 4 steps): from 3.2 min (30 atoms, 16 k-points) to 8.7 min (60 atoms, 8 k-points) on 16 vCPUs (AMD EPYC), summing to 16 min.", "r²SCAN relaxation in a fixed cell (60 atoms, 12 k-points, spin-polarised, cell with vacuum, 5 steps): 13 min on 32 vCPUs (AMD EPYC).", "r²SCAN single point, 7 runs (spin-polarised): from 4.8 min (15 atoms, 360 k-points) to 15 min (60 atoms, 18 k-points, cell with vacuum) on 16 vCPUs (AMD EPYC), summing to 50 min.", "r²SCAN single point (60 atoms, 24 k-points, spin-polarised, cell with vacuum): 13 min on 32 vCPUs (AMD EPYC).", "Together these used 34 vCPU-hours.", "These runs were for 4 cuts of its faces together."]}}